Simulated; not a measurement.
{"formula": "K3PrPm2O6", "space_group": "C2/m", "property": "refractive index and optical absorption", "method": {"name": "r²SCAN by independent particles, moved to HSE06's gap, without excitons, local fields, phonons or spin–orbit coupling", "program": "our DFT code", "known_error": "We have no test with 4f electrons held in the core, and in our tests on 54 other crystals with direct gaps over 1.2 eV, it missed the refractive index measured below the gap by 3% on average."}, "notes": ["The 4f electrons of Pr and Pm are held in the core, so every transition from or to them is missing, and the real crystal can absorb light below these onsets.", "Coordinates of k are in the reciprocal axes of the conventional cell.", "The remaining notes are on the crystal's structure and ground state.", "Pr and Pm are calculated as trivalent, with their 4f electrons held in the core, so those moments and levels are left out. Their PAW files are pslibrary's, regenerated with an added f projector that was set by agreement with VASP.", "Pr's filled 4f level can really lie above the anions' bands, and narrow the gap greatly.", "The gap in r²SCAN is usually too narrow, unless a real 4f level lies inside it."], "structure": {"cell": {"a": 6.26, "b": 10.843, "c": 6.579, "beta": 108.49}, "sites": [["K", "2a", 0, 0, 0], ["K", "4g", 0, 0.3324, 0], ["Pr", "2d", 0, 0.5, 0.5], ["Pm", "4h", 0, 0.1666, 0.5], ["O", "4i", 0.2262, 0, 0.693], ["O", "8j", 0.2333, 0.331, 0.6927]], "relaxed_in": "r²SCAN", "starting_structure": "a calculated one from the Alexandria database"}, "values": {"refractive_index_at_long_wavelengths": 1.84, "electronic_permittivity": 3.38, "refractive_index_at_589_nm": 1.87, "refractive_index_at_589_nm_by_polarisation": {"perpendicular to the ab plane": 1.8, "along a": 1.9, "along b": 1.9}, "birefringence_at_long_wavelengths": 0.09, "birefringence_at_589_nm": 0.098, "abbe_number": 37, "onset_of_direct_absorption_at_1_per_μm_eV": 5.25, "onset_above_band_gap_eV": 0.09, "onset_of_direct_absorption_at_10_per_μm_eV": 5.48, "direct_absorption_at_589_nm_per_μm": 0, "efficiency_of_an_ideal_solar_cell_0.5_μm_thick_by_direct_absorption_percent": 0.0}, "ground_state": {"method": "r²SCAN", "program": "our DFT code", "energy_above_hull_meV_per_atom": 1, "magnetic_order_without_4f_moments": "none"}, "notes_on_the_results": {"notes": ["Every transition is moved up by 1.04 eV, which makes the least direct gap 5.24 eV, as in HSE06. The band gap in HSE06 is 5.16 eV, and without phonons nothing is absorbed between the two.", "The transition across r²SCAN's least direct gap, at the zone-boundary point k = (0, 1, 0), is allowed: its Kane energy 2|p|²/m is 1.02 eV, as a mean over polarisations.", "The polarisations' onsets lie close together: their spread, from where one reaches 1 per μm to where all do, is 0.07 eV.", "Up to 12 eV, the mean ε₂, smoothed by 0.1 eV, has peaks of 2.9 at 6.6 eV, 4.0 at 8.0 eV and 4.3 at 10.1 eV.", "The onsets share the error of HSE06's gap. In our tests on crystals other than halides to which it gave 4 to 6 eV, HSE06 missed 14 measured band gaps by 0.4 eV on average, nearly always too narrow, and 28 edges of absorption by as much, either way."]}, "run_times": {"this_property": ["Our DFT code, HSE06 single point with band energies (12 atoms, 3×3×3 k-mesh, bands at 6 k-points): 1.9 min on 16 vCPUs (Intel Xeon).", "Our DFT code, r²SCAN single point with independent-particle optics, 2 runs (12 atoms, 100 k-points): 41 s (1 k-point for the optics, 39 empty bands) and 35 min (58 empty bands, k·p interpolation between the k-points) on 4 vCPUs (Intel Xeon).", "Together these used 2.9 vCPU-hours."]}}